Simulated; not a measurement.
{"formula": "MgVF6", "space_group": "C2/m", "property": "effective masses", "method": {"name": "r²SCAN+U without spin–orbit coupling or phonons, as the bare bands' conductivity masses, averaged over each edge's carriers at 300 K", "program": "The DFT code and BoltzTraP2 26.3.1"}, "notes": ["A carrier's mass is the harmonic mean over directions.", "The distance to the next band is the least at one k-point, among the states within 0.1 eV of the edge.", "A density-of-states mass is that of one band with both spins which would hold as many carriers.", "The moments are held in their order, which a real crystal may have lost at 300 K. Another order, even of nearly the same energy, can halve or double a heavy mass.", "Values are capped at 50 mₑ. A heavier mass is only rough, and the interpolation's noise can make it far too light.", "These masses can depend strongly on the U, and with the same U two codes differed by a quarter in one of our tests. Real carriers in such a crystal may hop as small polarons, which are left out.", "Coordinates of k are in the reciprocal axes of the conventional cell.", "The remaining notes are on the crystal's structure and ground state.", "In our tests on five chlorides and bromides, the gap in r²SCAN with a U was up to 1.5 eV too narrow. We have tested no fluoride, whose gap may be several eV too narrow.", "r²SCAN+U can choose the wrong magnetic order, or give one to a crystal that really has none.", "A U can give moments to a compound with one d electron that really has none, as it does the metal SrVO₃, and VO₂, whose ions really pair."], "caution": "Some of these results are doubtful; see the notes after them.", "structure": {"cell": {"a": 9, "b": 5.441, "c": 5.171, "beta": 124.84}, "sites": [["Mg", "2a", 0, 0, 0], ["V", "2d", 0, 0.5, 0.5], ["F", "4i", 0.2577, 0, 0.1594], ["F", "8j", 0.0476, 0.2581, 0.3097]], "relaxed_in": "r²SCAN+U (U = 1 eV on V)", "starting_structure": "a calculated one from the Alexandria database"}, "values": {"electron_mass_mₑ": 15, "electron_masses_by_direction_mₑ": {"along b": 11, "at 14° from the normal to the ab plane": 13, "at 14° from a": 28}, "electron_density_of_states_mass_mₑ": 15, "effective_density_of_conduction_states_at_300_K_per_cm3": 1.5e+21, "conduction_bottom_at": "Γ", "distance_to_the_next_conduction_band_of_its_spin_eV": 0.0, "distance_to_the_conduction_bottom_of_the_other_spin_eV": 0.74, "hole_mass_mₑ": 25, "hole_masses_by_direction_mₑ": {"along a": 12, "along b": 35, "normal to the ab plane": "over 50"}, "hole_density_of_states_mass_mₑ": 18, "effective_density_of_valence_states_at_300_K_per_cm3": 2e+21, "valence_top_at": "near k = (1.06, 0, −0.28)", "distance_to_the_next_valence_band_of_its_spin_eV": 2.45, "distance_to_the_valence_top_of_the_other_spin_eV": 2.57}, "ground_state": {"method": "r²SCAN+U", "program": "dft", "energy_above_hull_meV_per_atom": 0, "magnetic_order": "ferromagnetic", "kind_of_order_is_decided_in_this_method": false}, "notes_on_the_results": {"notes": ["Two bands of one spin meet at the conduction bottom, to within 5 meV.", "Holes, whose edge lies at a point near k = (1.06, 0, −0.28): 11.6 mₑ along a, 34.9 along b and 240 normal to the ab plane, with a harmonic mean of 25.2. Their density-of-states mass, that of one band with both spins which would hold as many carriers as all their valleys do, is 18.3 mₑ. At the edge's own wavevector, the next band of its spin lies 2.72 eV lower. Among the states within 0.1 eV of the edge, that vertical distance falls to about 2.45 eV. The other spin's edge lies about 2.57 eV lower.", "The gap of these bands, 1.39 eV, is well under HSE06's, 3.30, but HSE06 can overstate the gaps of such compounds, so either may be the nearer.", "The remaining notes are on the crystal's structure and ground state.", "The magnetic order is undecided, since the lowest states are too close to rank with confidence.", "The gap depends on the order: in r²SCAN+U and on the same k-points, another state, with opposed spins and no net moment, has a gap that is 0.07 eV wider."], "on_the_method": {"known_error": "We have no test on magnets or on bands as narrow as its electrons' and holes', whose masses depend strongly on the functional and the U, and whose real carriers often hop as small polarons."}}, "run_times": {"this_property": ["r²SCAN+U single point with band energies, 5 runs (8 atoms, 384 k-points, spin-polarised): from 8 s (bands at 1 k-point) to 25 s (bands at 302 k-points) on 16 vCPUs (Intel Xeon), summing to 77 s.", "BoltzTraP2, band interpolation and Boltzmann transport (8 atoms, 3 bands, 412 irreducible k-points): 7 s on 4 vCPUs (AMD EPYC).", "Together these used 21 vCPU-minutes."]}}